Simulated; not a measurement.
{"material": "Mo₂C on β-Ga₂O₃(100)", "family": "contacts to zinc oxide and gallium oxide", "design": {"semiconductor": "beta-Ga2O3", "face": "(100)", "contact": "Mo2C"}, "name": "Mo₂C on β-Ga₂O₃(100)", "semiconductor": "beta-Ga2O3", "semiconductor_face": "(100)", "contact": "Mo2C", "contact_structure": "ζ-Fe₂N type", "contact_space_group": "Pbcn", "spin": "none, so any magnetic order is left out", "terminating_element": null, "segregated_element": null, "method": "Periodic cells of alternating semiconductor and contact, each with two interfaces and its own orientation of the contact, which takes the strain. The learned potential PET-MAD chose each cell's endings and arrangement. The DFT code then relaxed all but the semiconductor's middle in r²SCAN (PAW, 480 eV). A barrier joins r²SCAN's Fermi level to the bulk's HSE06 band edges through the electrostatic potential in that middle. It and the interface energy are means of the cell's two interfaces. The interface energy is against the bulk semiconductor and the strained contact, whose strain energy is the learned potential's, at the chemical potentials given, which are in the middle of any range that is left free, and against the pure element for any added atoms. That with no reservoir has each cell at the potentials that favour it least, of those that the two crystals allow. A relaxation has settled once its forces are under 0.12 eV/Å and the next step promises under 0.03 eV, or once they are under 0.35 eV/Å and two steps have gained under 0.03 eV.", "check_against_measurements": {"summary": "This method failed its comparison with measurements on such contacts. Against published electron barriers of 28 contacts on ZnO and β-Ga₂O₃, it was 0.57 eV off (root mean square), and 0.28 eV too low on average. The difference between two contacts was 0.75 eV off, which is worse than the 0.25 eV of predicting none, as it makes barriers vary with the metal far more than measured ones do. Compounds and interface energies are unchecked. That comparison came before the search was made to favour stoichiometric faces, and a rerun of most of its cases was still worse than predicting none. The calculated gaps of ZnO and β-Ga₂O₃ are only 2.50 and 4.19 eV, against a measured 3.35 (as quoted in Allen's thesis, University of Canterbury, 2008) and 4.88 (as quoted by Mock et al., Physical Review B 96, 245205, 2017), so hole barriers are probably too low. So these values are this method's, and aren't known to be a real contact's.", "properties": {}}, "notes": ["with one cell, the barrier is that of the arrangement found, and another search could give a different one", "every interface is clean and at 0 K; the search lets the outer 3 to 4 Å of each crystal mix, which for a reactive metal can take up most or all of the contact, as that may be only 11 Å thick", "the search is short and can miss the lowest arrangement, and the barriers have no image lowering or band bending", "the k-mesh is shifted to leave out the zone's centre, so states at a band's very edge aren't sampled; a negative barrier means that the Fermi level lies in the band, and its size is rough", "in choosing the cells, any more or less O than a stoichiometric face has was priced at whichever end of the semiconductor's range of chemical potentials favours it least"], "caution": "Some of these results are doubtful; see the notes after them.", "electron_barrier_eV": 0.36, "hole_barrier_eV": 3.82, "hse06_band_gap_eV": 4.19, "interface_energy_J_per_m2": 2.56, "interface_energy_with_no_reservoir_J_per_m2": 2.56, "values_are": "means over the cells", "cells_without_a_result": 0, "barrier_standard_error_eV": 0.27, "barrier_standard_error_is": "from the 0.27 eV by which such a contact's cells usually scatter", "chemical_potentials_against_the_elements_eV": {"Ga": -2.61, "O": -1.74, "Mo": -0.13, "C": -0.26}, "cells": [{"contact_face": "(001)", "contact_strains_percent": [-3.5, -4.0], "area_angstrom2": 52.9, "formula": "C20Ga48Mo40O72", "electron_barrier_eV": 0.36, "hole_barrier_eV": 3.82, "interface_energy_J_per_m2": 2.56, "rough_electron_barriers_at_the_semiconductors_upper_and_lower_faces_from_the_field_in_its_middle_eV": [0.47, 0.25], "k_mesh": [6, 4, 1], "largest_force_eV_per_angstrom": 0.048, "relaxation_settled": true, "thickest_mixed_layer_angstrom": 0.0, "contact_atoms": 60, "contact_atoms_over_3.6_angstrom_from_the_semiconductors": 40, "structure_from_the_learned_potential": {"lattice_angstrom": [[0.0, 5.808, 0.0], [-9.115, 0.0, 0.0], [-2.343, 1.443, 38.539]], "species": ["Mo", "Mo", "Mo", "Mo", "Mo", "Mo", "Mo", "Mo", "C", "C", "C", "C", "Mo", "Mo", "Mo", "Mo", "Ga", "O", "O", "O", "O", "O", "O", "Ga", "Ga", "Ga", "Ga", "Ga", "O", "O", "O", "O", "O", "O", "Ga", "Ga", "Ga", "Ga", "Ga", "Ga", "O", "O", "O", "O", "O", "O", "O", "O", "O", "O", "O", "O", "Ga", "Ga", "Ga", "Ga", "Ga", "Ga", "O", "O", "O", "O", "O", "O", "Ga", "Ga", "Ga", "Ga", "Ga", "Ga", "O", "O", "O", "O", "O", "O", "O", "O", "O", "O", "O", "O", "Ga", "Ga", "Ga", "Ga", "Ga", "Ga", "O", "O", "O", "O", "O", "O", "Ga", "Ga", "Ga", "Ga", "Ga", "Ga", "O", "O", "O", "O", "O", "O", "O", "O", "O", "O", "O", "O", "Ga", "Ga", "Ga", "Ga", "Ga", "Ga", "O", "O", "O", "O", "O", "O", "Ga", "Ga", "Ga", "Ga", "Ga", "O", "O", "O", "O", "O", "O", "Ga", "Mo", "Mo", "Mo", "Mo", "C", "C", "C", "C", "Mo", "Mo", "Mo", "Mo", "Mo", "Mo", "Mo", "Mo", "C", "C", "C", "C", "Mo", "Mo", "Mo", "Mo", "Mo", "Mo", "Mo", "Mo", "C", "C", "C", "C", "Mo", "Mo", "Mo", "Mo", "Mo", "Mo", "Mo", "Mo", "C", "C", "C", "C"], "cartesian_positions_angstrom": [[-7.184, 0.052, -15.675], [-7.151, 2.95, -15.622], [-2.646, 0.032, -15.517], [-2.599, 2.947, -15.487], [-4.957, 1.499, -14.839], [-4.913, 4.484, -14.799], [-0.263, 4.414, -14.745], [-0.288, 1.489, -14.741], [-3.918, 2.955, -13.794], [-1.363, 0.035, -13.714], [-6.067, 0.068, -13.749], [-1.266, 2.95, -13.629], [-7.341, 1.53, -13.166], [-7.299, 4.383, -13.152], [-2.608, 1.508, -13.018], [-2.584, 4.372, -12.994], [-5.349, 2.943, -12.269], [-4.199, 1.574, -11.3], [-4.192, 4.304, -11.284], [-7.963, 1.509, -11.241], [-7.965, 4.389, -11.237], [-1.548, 1.647, -11.004], [-1.547, 4.244, -10.984], [-0.015, 2.944, -10.755], [-2.989, 2.934, -10.562], [-4.538, 0.04, -10.215], [-7.657, 0.046, -10.109], [-1.52, 0.046, -10.005], [-6.067, 0.024, -9.238], [-3.087, 0.063, -9.064], [-0.004, 0.079, -9.008], [-6.045, 2.872, -8.974], [-0.006, 2.924, -8.892], [-3.032, 2.912, -8.761], [-7.509, 2.934, -7.928], [-4.654, 2.939, -7.834], [-1.478, 2.949, -7.743], [-6.081, -0.034, -7.065], [-3.066, 5.766, -7.05], [-9.087, 5.768, -7.035], [-7.578, 4.562, -7.071], [-4.579, 4.573, -7.016], [-1.515, 4.594, -7.006], [-7.585, 1.347, -6.93], [-4.57, 1.333, -6.899], [-1.51, 1.336, -6.889], [-3.038, 0.154, -5.071], [0.014, 0.154, -5.07], [-6.087, 0.153, -5.072], [-3.038, 2.77, -4.931], [0.0, 2.77, -4.931], [-6.076, 2.77, -4.931], [-1.519, 1.561, -4.864], [-7.596, 1.561, -4.864], [-4.557, 1.561, -4.864], [-3.038, 4.38, -4.054], [0.0, 4.38, -4.054], [-6.076, 4.38, -4.054], [-1.519, 4.423, -3.02], [-7.596, 4.423, -3.02], [-4.557, 4.423, -3.02], [-1.519, 1.426, -2.931], [-7.596, 1.426, -2.931], [-4.557, 1.426, -2.931], [0.0, 1.469, -1.897], [-6.076, 1.469, -1.897], [-3.038, 1.469, -1.897], [-1.519, 4.288, -1.087], [-7.596, 4.288, -1.087], [-4.557, 4.288, -1.087], [0.0, 3.079, -1.02], [-6.076, 3.079, -1.02], [-3.038, 3.079, -1.02], [0.0, 5.69, -0.913], [-6.076, 5.69, -0.913], [-3.038, 5.69, -0.913], [-1.519, 4.504, 0.913], [-7.596, 4.504, 0.913], [-4.557, 4.504, 0.913], [-1.519, 1.308, 1.02], [-7.596, 1.308, 1.02], [-4.557, 1.308, 1.02], [0.0, 0.099, 1.087], [-6.076, 0.099, 1.087], [-3.038, 0.099, 1.087], [-1.519, 2.918, 1.897], [-7.596, 2.918, 1.897], [-4.557, 2.918, 1.897], [0.0, 2.961, 2.931], [-6.076, 2.961, 2.931], [-3.038, 2.961, 2.931], [0.0, 5.772, 3.02], [-6.076, 5.772, 3.02], [-3.038, 5.772, 3.02], [-7.596, 0.006, 4.054], [-4.557, 0.006, 4.054], [-1.519, 0.006, 4.054], [0.0, 2.826, 4.864], [-6.076, 2.826, 4.864], [-3.038, 2.826, 4.864], [-7.596, 1.616, 4.931], [-4.557, 1.616, 4.931], [-1.519, 1.616, 4.931], [-7.597, 4.232, 5.069], [-4.542, 4.233, 5.068], [-1.531, 4.235, 5.074], [-6.074, 3.05, 6.884], [-0.005, 3.052, 6.9], [-3.033, 3.039, 6.933], [-6.077, 5.611, 6.99], [-0.012, 5.625, 7.014], [-3.027, 5.627, 7.088], [-4.542, 4.429, 7.029], [-7.618, 4.43, 7.053], [-1.516, 4.424, 7.064], [-6.038, 1.44, 7.747], [-0.093, 1.448, 7.84], [-2.96, 1.455, 7.933], [-7.585, 1.476, 8.772], [-4.575, 1.463, 8.901], [-1.49, 1.514, 8.97], [-4.598, 4.304, 8.996], [-7.623, 4.326, 9.08], [-1.484, 4.358, 9.189], [-3.09, 4.347, 10.022], [-6.074, 4.345, 10.06], [-9.093, 4.322, 10.206], [-7.538, 1.427, 10.576], [-4.563, 1.45, 10.77], [-6.105, 0.152, 11.044], [-6.099, 2.733, 11.067], [-3.392, 5.797, 11.154], [-3.367, 2.893, 11.157], [-8.764, 2.78, 11.274], [-8.767, 0.065, 11.275], [-0.8, 1.427, 12.281], [-7.211, 2.96, 13.014], [-7.299, 5.71, 13.03], [-2.71, 2.964, 13.066], [-2.776, 5.751, 13.078], [-5.931, 4.381, 13.738], [-3.949, 1.49, 13.765], [-8.416, 1.479, 13.805], [-1.475, 4.39, 13.826], [-4.968, 0.062, 14.797], [-0.391, 2.977, 14.813], [-4.906, 2.978, 14.809], [-0.443, 0.059, 14.834], [-7.189, 1.464, 15.533], [-7.268, 4.365, 15.547], [-2.645, 1.465, 15.6], [-2.719, 4.365, 15.659], [-8.334, 0.052, 16.56], [-3.819, 0.061, 16.584], [-6.118, 2.954, 16.551], [-1.543, 2.938, 16.59], [-4.985, 1.478, 17.509], [-0.423, 1.453, 17.514], [-4.926, 4.363, 17.512], [-0.355, 4.368, 17.508], [-7.195, 0.074, 18.322], [-2.65, 0.069, 18.346], [-7.259, 2.982, 18.327], [-2.7, 2.967, 18.347], [-6.088, 4.397, 19.28], [-1.538, 4.39, 19.281], [-8.357, 1.489, 19.273], [-3.823, 1.488, 19.286], [-4.98, 0.072, 20.238], [-0.422, 0.07, 20.205], [-4.918, 2.986, 20.233], [-0.365, 2.971, 20.215], [-7.183, 1.466, 21.037], [-2.652, 1.459, 21.062], [-7.264, 4.353, 21.04], [-2.714, 4.38, 21.057], [-8.363, 0.042, 21.958], [-3.836, 0.046, 22.032], [-6.054, 2.962, 21.999], [-1.543, 2.964, 21.959]]}, "structure_relaxed_in_r2scan": {"lattice_angstrom": [[0.0, 5.808, 0.0], [-9.115, 0.0, 0.0], [-2.405, 1.437, 38.392]], "species": ["Mo", "Mo", "Mo", "Mo", "Mo", "Mo", "Mo", "Mo", "C", "C", "C", "C", "Mo", "Mo", "Mo", "Mo", "Ga", "O", "O", "O", "O", "O", "O", "Ga", "Ga", "Ga", "Ga", "Ga", "O", "O", "O", "O", "O", "O", "Ga", "Ga", "Ga", "Ga", "Ga", "Ga", "O", "O", "O", "O", "O", "O", "O", "O", "O", "O", "O", "O", "Ga", "Ga", "Ga", "Ga", "Ga", "Ga", "O", "O", "O", "O", "O", "O", "Ga", "Ga", "Ga", "Ga", "Ga", "Ga", "O", "O", "O", "O", "O", "O", "O", "O", "O", "O", "O", "O", "Ga", "Ga", "Ga", "Ga", "Ga", "Ga", "O", "O", "O", "O", "O", "O", "Ga", "Ga", "Ga", "Ga", "Ga", "Ga", "O", "O", "O", "O", "O", "O", "O", "O", "O", "O", "O", "O", "Ga", "Ga", "Ga", "Ga", "Ga", "Ga", "O", "O", "O", "O", "O", "O", "Ga", "Ga", "Ga", "Ga", "Ga", "O", "O", "O", "O", "O", "O", "Ga", "Mo", "Mo", "Mo", "Mo", "C", "C", "C", "C", "Mo", "Mo", "Mo", "Mo", "Mo", "Mo", "Mo", "Mo", "C", "C", "C", "C", "Mo", "Mo", "Mo", "Mo", "Mo", "Mo", "Mo", "Mo", "C", "C", "C", "C", "Mo", "Mo", "Mo", "Mo", "Mo", "Mo", "Mo", "Mo", "C", "C", "C", "C"], "cartesian_positions_angstrom": [[-7.153, 0.053, -15.674], [-7.097, 2.936, -15.522], [-2.605, 0.043, -15.49], [-2.566, 2.949, -15.444], [-4.952, 1.511, -14.804], [-4.855, 4.458, -14.826], [-0.213, 4.405, -14.706], [-0.188, 1.504, -14.589], [-3.896, 2.944, -13.755], [-1.356, 0.042, -13.7], [-5.979, 0.033, -13.77], [-1.238, 2.962, -13.558], [-7.286, 1.427, -13.096], [-7.301, 4.473, -13.141], [-2.573, 1.523, -13.0], [-2.577, 4.378, -12.997], [-5.355, 2.964, -12.242], [-4.209, 1.576, -11.226], [-4.218, 4.325, -11.22], [-7.94, 1.532, -11.167], [-7.959, 4.375, -11.19], [-1.527, 1.651, -10.921], [-1.525, 4.249, -10.905], [-0.015, 2.948, -10.716], [-2.983, 2.951, -10.586], [-4.547, 0.053, -10.168], [-7.656, 0.04, -10.086], [-1.519, 0.05, -9.964], [-6.08, 0.026, -9.156], [-3.085, 0.061, -9.005], [0.005, 0.071, -8.955], [-6.054, 2.883, -8.922], [0.002, 2.931, -8.838], [-3.032, 2.923, -8.753], [-7.516, 2.941, -7.889], [-4.637, 2.946, -7.829], [-1.489, 2.954, -7.746], [-6.08, -0.037, -7.079], [-3.065, 5.764, -7.046], [-9.092, 5.761, -7.023], [-7.581, 4.557, -6.995], [-4.577, 4.569, -6.967], [-1.52, 4.584, -6.949], [-7.586, 1.345, -6.884], [-4.568, 1.336, -6.869], [-1.515, 1.34, -6.858], [-3.04, 0.164, -5.036], [0.006, 0.164, -5.032], [-6.085, 0.163, -5.037], [-3.038, 2.77, -4.931], [0.0, 2.77, -4.931], [-6.076, 2.77, -4.931], [-1.519, 1.561, -4.864], [-7.596, 1.561, -4.864], [-4.557, 1.561, -4.864], [-3.038, 4.38, -4.054], [0.0, 4.38, -4.054], [-6.076, 4.38, -4.054], [-1.519, 4.423, -3.02], [-7.596, 4.423, -3.02], [-4.557, 4.423, -3.02], [-1.519, 1.426, -2.931], [-7.596, 1.426, -2.931], [-4.557, 1.426, -2.931], [0.0, 1.469, -1.897], [-6.076, 1.469, -1.897], [-3.038, 1.469, -1.897], [-1.519, 4.288, -1.087], [-7.596, 4.288, -1.087], [-4.557, 4.288, -1.087], [0.0, 3.079, -1.02], [-6.076, 3.079, -1.02], [-3.038, 3.079, -1.02], [0.0, 5.69, -0.913], [-6.076, 5.69, -0.913], [-3.038, 5.69, -0.913], [-1.519, 4.504, 0.913], [-7.596, 4.504, 0.913], [-4.557, 4.504, 0.913], [-1.519, 1.308, 1.02], [-7.596, 1.308, 1.02], [-4.557, 1.308, 1.02], [0.0, 0.099, 1.087], [-6.076, 0.099, 1.087], [-3.038, 0.099, 1.087], [-1.519, 2.918, 1.897], [-7.596, 2.918, 1.897], [-4.557, 2.918, 1.897], [0.0, 2.961, 2.931], [-6.076, 2.961, 2.931], [-3.038, 2.961, 2.931], [0.0, 5.772, 3.02], [-6.076, 5.772, 3.02], [-3.038, 5.772, 3.02], [-7.596, 0.006, 4.054], [-4.557, 0.006, 4.054], [-1.519, 0.006, 4.054], [0.0, 2.826, 4.864], [-6.076, 2.826, 4.864], [-3.038, 2.826, 4.864], [-7.596, 1.616, 4.931], [-4.557, 1.616, 4.931], [-1.519, 1.616, 4.931], [-7.594, 4.221, 5.032], [-4.546, 4.222, 5.028], [-1.523, 4.224, 5.037], [-6.072, 3.045, 6.853], [0.002, 3.051, 6.871], [-3.031, 3.043, 6.883], [-6.073, 5.619, 6.936], [0.0, 5.63, 6.97], [-3.024, 5.636, 7.005], [-4.539, 4.435, 7.02], [-7.608, 4.43, 7.055], [-1.51, 4.43, 7.072], [-6.041, 1.434, 7.752], [-0.068, 1.442, 7.84], [-2.963, 1.45, 7.894], [-7.576, 1.461, 8.77], [-4.56, 1.465, 8.853], [-1.495, 1.504, 8.916], [-4.587, 4.309, 8.948], [-7.612, 4.315, 9.025], [-1.495, 4.354, 9.108], [-3.084, 4.362, 10.004], [-6.065, 4.336, 10.026], [-9.098, 4.307, 10.152], [-7.521, 1.412, 10.604], [-4.544, 1.446, 10.743], [-6.078, 0.144, 10.969], [-6.069, 2.732, 11.024], [-3.36, 5.824, 11.094], [-3.337, 2.892, 11.1], [-8.797, 2.756, 11.171], [-8.785, 0.036, 11.213], [-0.828, 1.457, 12.211], [-7.15, 2.883, 13.041], [-7.369, 5.724, 13.044], [-2.785, 2.987, 13.063], [-2.797, 5.777, 13.082], [-5.999, 4.423, 13.739], [-4.04, 1.489, 13.677], [-8.49, 1.506, 13.772], [-1.472, 4.391, 13.721], [-5.031, 0.092, 14.782], [-0.406, 3.003, 14.762], [-4.927, 3.018, 14.768], [-0.499, 0.073, 14.797], [-7.237, 1.48, 15.488], [-7.285, 4.388, 15.55], [-2.688, 1.49, 15.52], [-2.739, 4.404, 15.614], [-8.369, 0.088, 16.509], [-3.839, 0.103, 16.534], [-6.155, 2.966, 16.509], [-1.581, 2.97, 16.509], [-5.022, 1.491, 17.454], [-0.462, 1.494, 17.432], [-4.947, 4.387, 17.428], [-0.389, 4.393, 17.421], [-7.235, 0.078, 18.275], [-2.672, 0.085, 18.299], [-7.299, 2.995, 18.27], [-2.738, 2.99, 18.277], [-6.106, 4.4, 19.202], [-1.548, 4.387, 19.2], [-8.391, 1.498, 19.198], [-3.852, 1.498, 19.214], [-5.021, 0.094, 20.154], [-0.454, 0.093, 20.107], [-4.924, 3.017, 20.141], [-0.41, 2.966, 20.148], [-7.211, 1.475, 20.964], [-2.672, 1.471, 20.979], [-7.293, 4.354, 20.954], [-2.738, 4.403, 20.963], [-8.412, 0.029, 21.84], [-3.856, 0.06, 21.928], [-6.065, 2.974, 21.897], [-1.608, 3.001, 21.911]]}}], "notes_on_the_results": {"notes": ["at electron barriers under 0.31 eV the Fermi level is inside r²SCAN's own conduction band, whose electrons may hold the barrier up", "the valence edge is the highest level on the k-mesh, without spin–orbit coupling, so the gap and the hole barrier may be a little over this method's converged values"]}, "run_times": ["structure search with the learned potential PET-MAD (180 atoms): 1,104 s on 16 vCPUs (AMD EPYC).", "r²SCAN relaxation (180 atoms): 322 s on 16 vCPUs (Intel Xeon).", "r²SCAN single point (180 atoms): 1,275 s on 16 vCPUs (AMD EPYC)."]}